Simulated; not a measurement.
{"formula": "Ge2MoF8", "space_group": "P-1", "property": "electric field gradients and quadrupole couplings", "method": {"name": "r²SCAN+U+rVV10 (U = 2.7 eV on Mo)", "program": "dft", "known_error": "In our tests on 74 crystals, none a known magnet or with a U, 83 quadrupole couplings lay typically 10% from the measured ones, but small ones can be far off, and in four salts with nearly degenerate d orbitals Fe's Mössbauer splittings were mostly 1.6 to 3 times too large."}, "notes": ["The gradients are for atoms at rest. Vzz is the tensor's principal value of largest size. A coupling is the size of eQVzz/h, for the isotope's tabulated quadrupole moment Q (Stone, IAEA, INDC(NDS)-0833, 2021). A site's number counts its element's sites in the structure's order.", "The gradients are those of the magnetic state, whose order, uneven filling of the orbitals or slight distortion can give a site a gradient or an asymmetry that the structure's symmetry forbids. Where it makes a site's atoms differ, the largest is given. An NQR line leaves out the hyperfine field of that order, which would split it.", "The remaining notes are on the crystal's structure and ground state.", "r²SCAN+U+rVV10 can choose the wrong magnetic order, or give one to a crystal that really has none."], "caution": "Some of these results are doubtful; see the notes after them.", "values": {"sites": {"Ge": {"Vzz_1e21_V_per_m2": -20.0, "asymmetry": 0.29, "Vzz_axis": "at 18° to its shortest bond (to F)", "isotope": "73Ge", "quadrupole_coupling_size_MHz": 95.0, "highest_NQR_line_MHz": 15.7}, "Mo": {"Vzz_1e21_V_per_m2": 10.5, "asymmetry": 0.49, "isotope": "95Mo", "quadrupole_coupling_size_MHz": 5.56, "highest_NQR_line_MHz": 1.6}, "F1": {"Vzz_1e21_V_per_m2": 10.2, "asymmetry": 0.36}, "F2": {"Vzz_1e21_V_per_m2": 12.9, "asymmetry": 0.25}, "F3": {"Vzz_1e21_V_per_m2": 11.0, "asymmetry": 0.37}, "F4": {"Vzz_1e21_V_per_m2": 6.68, "asymmetry": 0.88}}}, "structure": {"cell": {"a": 4.921, "b": 5.304, "c": 6.498, "alpha": 75.03, "beta": 72.01, "gamma": 87.57}, "sites": [["Ge", "2i", 0.2868, 0.3976, 0.3298], ["Mo", "1a", 0, 0, 0], ["F", "2i", 0.093, 0.6989, 0.5282], ["F", "2i", 0.1708, 0.6453, 0.086], ["F", "2i", 0.249, 0.144, 0.1287], ["F", "2i", 0.29, 0.0922, 0.7156]], "relaxed_in": "r²SCAN+U+rVV10 (U = 2.7 eV on Mo)", "starting_structure": "a calculated one from the Alexandria database"}, "ground_state": {"method": "r²SCAN+U+rVV10", "program": "dft", "energy_above_hull_meV_per_atom": 106, "magnetic_order": "ferromagnetic", "kind_of_order_is_decided_in_this_method": false}, "notes_on_the_results": {"notes": ["By Löwdin's projections, Ge's p orbital along the axis of Vzz holds 0.54 electrons, and the two across it 0.32 each on average. These counts move charge from anions to cations, so they compare only between sites with like neighbours, and to about 0.03 electron. In our tests such counts followed large changes of a gradient, but not always those of about 10%.", "Where the asymmetry is near 1, Vzz's sign and axis say little.", "The remaining notes are on the crystal's structure and ground state.", "The crystal's relaxation moved far from the starting structure.", "The magnetic order is undecided, since the lowest states are too close to rank with confidence.", "The gap depends on the order: in r²SCAN+U+rVV10 and on the same k-points, another state, with opposed spins and no net moment, has a gap that is 0.14 eV wider.", "The electrons with a U may settle in several states, and this is the lowest that a search found in this cell.", "The gap in r²SCAN+U+rVV10 may be too narrow, but a U on Mo or W can also open a gap in a crystal that is really a metal."]}, "run_times": {"this_property": ["r²SCAN+U+rVV10 single point with electric field gradients (11 atoms, 280 k-points, spin-polarised): 29 s on 16 vCPUs (AMD EPYC).", "r²SCAN+U+rVV10 single point (11 atoms, 280 k-points, spin-polarised): 40 s on 16 vCPUs (AMD EPYC).", "Together these used 18 vCPU-minutes."]}}